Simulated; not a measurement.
{"formula": "SrBr2·H2O", "space_group": "Pnma", "property": "surface energy and band edges", "of": {"face": "(0 1 1)", "termination": "H, with Br at 0.16 Å beneath it as cut"}, "method": {"name": "r²SCAN on a slab", "program": "dft"}, "notes": ["The slab is bare and stoichiometric. A learned potential (PET-OMat) chose its cut and starting positions, from which r²SCAN relaxed it.", "The remaining notes are on the crystal's structure and ground state.", "The gap in r²SCAN is typically 20 to 30% too narrow, by our tests."], "caution": "Some of these results are doubtful; see the notes after them.", "structure": {"cell": {"a": 11.464, "b": 4.31, "c": 9.227}, "sites": [["Sr", "4c", 0.19, 0.25, 0.1141], ["O", "4c", 0.1745, 0.25, 0.6127], ["H", "4c", 0.1188, 0.25, 0.6922], ["H", "4c", 0.126, 0.25, 0.5264], ["Br", "4c", 0.3847, 0.25, 0.848], ["Br", "4c", 0.3985, 0.25, 0.3848]], "relaxed_in": "r²SCAN", "starting_structure": "a calculated one from the Materials Project", "slab": {"atoms": 72, "thickness_A": 11.7, "surface_cell": {"a": 10.18, "b": 11.46, "gamma": 90.0}}}, "values": {"surface_energy_J_per_m2": null, "ionisation_energy_eV": null, "electron_affinity_eV": null}, "ground_state": {"method": "r²SCAN", "program": "dft", "energy_above_hull_meV_per_atom": 0, "magnetic_order": "none"}, "notes_on_the_results": {"notes": ["More than 3.5 Å below the face, neighbouring atoms move 0.7 Å against each other as the slab relaxes, so it may no longer be a piece of this crystal. So its figures are unreliable, and none is given as a value.", "The cut breaks 6.9 Sr–Br (3.17 to 3.19 Å) and 3.4 Sr–O (2.66 Å) bonds per nm², besides 6.9 H–Br (2.71 to 2.80 Å) contacts, for the two new faces together."], "on_the_method": {"known_error": "None applies, since it gives no value."}}, "run_times": {"this_property": ["The learned potential PET-OMat, first guess at the structure, which DFT may not use (24 atoms): 13 s on 4 vCPUs (AMD EPYC).", "The learned potential PET-OMat, screening and relaxations of candidate slabs, 3 runs (at most 128 atoms): from 3.0 min (1 face) to 15 min (14 faces) on 16 vCPUs (AMD EPYC), summing to 22 min.", "r²SCAN relaxation in a fixed cell, 5 runs (cell with vacuum): from 9 s (24 atoms, 8 k-points, 7 steps) to 38 s (72 atoms, 4 k-points, 8 steps) on 16 vCPUs (AMD EPYC), summing to 2.2 min.", "r²SCAN single point, 6 runs: from 11 s (24 atoms, 45 k-points) to 39 s (24 atoms, 40 k-points) on 4 vCPUs, summing to 2.8 min.", "r²SCAN single point, 4 runs (cell with vacuum): from 10 s (48 atoms, 15 k-points) to 36 s (72 atoms, 10 k-points) on 16 vCPUs, summing to 1.7 min.", "r²SCAN single point with band energies, 2 runs (bands at 21 k-points, cell with vacuum): 28 s (48 atoms, 15 k-points) and 81 s (72 atoms, 10 k-points) on 16 vCPUs.", "r²SCAN single point with band energies, 2 runs (24 atoms, bands at 1 k-point): 16 s (12 k-points) and 17 s (20 k-points) on 4 vCPUs (Intel Xeon).", "HSE06 single point, 3 runs: from 11 s (24 atoms, 12 k-points) to 39 s (48 atoms, 3 k-points, cell with vacuum) on 16 vCPUs, summing to 71 s.", "Together these used 8.1 vCPU-hours.", "These runs were for 3 cuts of its faces together."]}}